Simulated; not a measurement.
{"series": "CH2C(O)CCHCHC* → CHC(O)CCHCHC* + H*, on the clean faces of conductors", "what_changes": "the face", "about": "These values are gathered from the members' own records, and the series may have further members that aren't given here. A pair of members is compared in the methods that have both. The methods disagree on it if two put it in opposite orders, each by more than any stated margin, and it's otherwise too close to tell if one is within that margin. Signs are counted likewise. A percentage is null where the mean size is within the margin. Agreement between methods doesn't show that they're right.", "quantities": [{"quantity": "the reaction's energy, in eV", "methods_and_checks": ["Plane-wave PAW DFT. rev-vdW-DF2 made the structures and vibrations, from starts that learned potentials proposed, and r²SCAN+rVV10, optB88-vdW and RPBE are single points on those structures. optB88-vdW is close kin to rev-vdW-DF2, so their agreement shows little, and RPBE has no dispersion, so it binds large fragments too weakly. A star marks what is adsorbed. Each fragment is alone in its cell on a clean face, where a film that grows is crowded and rough. Energies are electronic, with no zero-point energy unless they say so. Against 9 binding energies of H, O and small molecules on Ru, Rh and Ir, derived from measurements, the mean absolute error was 0.33 eV (29% of the mean size) in rev-vdW-DF2, 0.49 (43%) in r²SCAN+rVV10, 0.33 (29%) in optB88-vdW and 0.29 (25%) in RPBE. In rev-vdW-DF2, all of them were too strong. RPBE's error is mostly that of NH₃ and two alkanes, which it binds too weakly or not at all. In rev-vdW-DF2, 7 differences between them of over 0.2 eV (0.61 on average) were 25% off, and 100% had the right sign. So rev-vdW-DF2 missed our pass mark (0.2 eV and 25%, with differences under 50% off and 85% right in sign). Trends between faces are barely tested. No measured case had a halogen, a precursor or a large ligand, or was on Mo or a compound."], "members": [{"member": "Pt(111)", "rev-vdW-DF2": -0.06, "r²SCAN+rVV10": -0.05, "optB88-vdW": -0.04, "RPBE": -0.1}, {"member": "Rh(211)", "rev-vdW-DF2": 0.01, "r²SCAN+rVV10": -0.12, "optB88-vdW": 0.13, "RPBE": 0.18}], "agreement": {"margin": 0.05, "all methods but RPBE": {"on_each_member's_sign": {"agree": 0, "disagree": 1, "too_close_to_tell": 1}, "on_each_pair's_order": {"agree": 0, "disagree": 1}}, "all methods": {"on_each_member's_sign": {"agree": 0, "disagree": 1, "too_close_to_tell": 1}, "on_each_pair's_order": {"agree": 0, "disagree": 1}}, "r²SCAN+rVV10 against rev-vdW-DF2": {"on_each_member's_sign": {"agree": 0, "disagree": 0, "too_close_to_tell": 2}, "on_each_pair's_order": {"agree": 0, "disagree": 1}, "mean_difference": -0.06, "mean_absolute_difference_as_percent_of_the_mean_size": null, "mean_absolute_difference_in_changes_between_members_as_percent_of_their_mean_size": 200.0}, "optB88-vdW against rev-vdW-DF2": {"on_each_member's_sign": {"agree": 0, "disagree": 0, "too_close_to_tell": 2}, "on_each_pair's_order": {"agree": 1, "disagree": 0}, "mean_difference": 0.07, "mean_absolute_difference_as_percent_of_the_mean_size": null, "mean_absolute_difference_in_changes_between_members_as_percent_of_their_mean_size": 142.9}, "RPBE against rev-vdW-DF2": {"on_each_member's_sign": {"agree": 1, "disagree": 0, "too_close_to_tell": 1}, "on_each_pair's_order": {"agree": 1, "disagree": 0}, "mean_difference": 0.065, "mean_absolute_difference_as_percent_of_the_mean_size": null, "mean_absolute_difference_in_changes_between_members_as_percent_of_their_mean_size": 300.0}}}, {"quantity": "the barrier, as the rise from the reactants to the highest of them, the top and the products, in eV", "methods_and_checks": ["Plane-wave PAW DFT. rev-vdW-DF2 made the structures and vibrations, from starts that learned potentials proposed, and r²SCAN+rVV10, optB88-vdW and RPBE are single points on those structures. optB88-vdW is close kin to rev-vdW-DF2, so their agreement shows little, and RPBE has no dispersion, so it binds large fragments too weakly. A star marks what is adsorbed. Each fragment is alone in its cell on a clean face, where a film that grows is crowded and rough. Energies are electronic, with no zero-point energy unless they say so. Against 15 barriers of small molecules on Ru, Rh, Ir and NiAl, derived from measurements (three are those of functionals that match molecular beams, one of them RPBE), the mean absolute error was 0.41 eV (46% of the mean size) in rev-vdW-DF2, 0.50 (55%) in r²SCAN+rVV10, 0.35 (39%) in optB88-vdW and 0.16 (18%) in RPBE. On average rev-vdW-DF2 put the 7 from the gas 0.56 eV (77%) too low, the 5 splittings on the surface 0.29 eV (31%) too low and the 3 recombinations 0.28 eV (22%) too high. In rev-vdW-DF2, 29 differences between them of over 0.2 eV (0.87 on average) were 58% off, and 86% had the right sign. So rev-vdW-DF2 missed our pass mark (0.2 eV and 25%, with differences under 50% off and 85% right in sign). RPBE met it. Trends between faces are barely tested. No measured case had a halogen, a precursor or a large ligand, or was on Mo or a silicide."], "members": [{"member": "Pt(111)", "rev-vdW-DF2": 0.66, "r²SCAN+rVV10": 0.72, "optB88-vdW": 0.67, "RPBE": 0.62}, {"member": "Rh(211)", "rev-vdW-DF2": 0.79, "r²SCAN+rVV10": 0.74, "optB88-vdW": 0.95, "RPBE": 0.95}], "agreement": {"margin": 0.05, "all methods but RPBE": {"on_each_member's_sign": {"agree": 2, "disagree": 0}, "on_each_pair's_order": {"agree": 0, "disagree": 0, "too_close_to_tell": 1}}, "all methods": {"on_each_member's_sign": {"agree": 2, "disagree": 0}, "on_each_pair's_order": {"agree": 0, "disagree": 0, "too_close_to_tell": 1}}, "r²SCAN+rVV10 against rev-vdW-DF2": {"on_each_member's_sign": {"agree": 2, "disagree": 0}, "on_each_pair's_order": {"agree": 0, "disagree": 0, "too_close_to_tell": 1}, "mean_difference": 0.005, "mean_absolute_difference_as_percent_of_the_mean_size": 7.6, "mean_absolute_difference_in_changes_between_members_as_percent_of_their_mean_size": 84.6}, "optB88-vdW against rev-vdW-DF2": {"on_each_member's_sign": {"agree": 2, "disagree": 0}, "on_each_pair's_order": {"agree": 1, "disagree": 0}, "mean_difference": 0.085, "mean_absolute_difference_as_percent_of_the_mean_size": 11.7, "mean_absolute_difference_in_changes_between_members_as_percent_of_their_mean_size": 115.4}, "RPBE against rev-vdW-DF2": {"on_each_member's_sign": {"agree": 2, "disagree": 0}, "on_each_pair's_order": {"agree": 1, "disagree": 0}, "mean_difference": 0.06, "mean_absolute_difference_as_percent_of_the_mean_size": 13.8, "mean_absolute_difference_in_changes_between_members_as_percent_of_their_mean_size": 153.8}}}]}